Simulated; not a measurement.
{"formula": "FePt2", "space_group": "C2/m", "property": "magnetic ground state among collinear orders", "method": {"name": "r²SCAN", "program": "dft", "known_error": "On metals of V to Ni other than oxides and halides in our tests, it told rightly whether a magnet has a net moment or is an antiferromagnet in 82 of 96, made strong magnets' net moments 14% too large on average, and gave moments to 13 of 22 that have no magnetic order. Its competing phases and elements may have used any of our builds. Put on one zero, their energies agreed within 0.13 meV per atom in nine of ten, but about one magnetic run in fifty ended in another state."}, "notes": ["The moments are spins alone, and a site's is that within a sphere whose radius is about 0.4 of its atom's shortest bond.", "A label such as Pt1 counts that element's sites, in the structure's order.", "The values with spin–orbit coupling rest on a further run, with no atom moved and the spins started along c. All the others leave it out.", "Moments that are too large can reverse the polarisation's sign, as they do in iron.", "r²SCAN puts the magnetic metals Cr, Fe and Co too low in energy beside many of their compounds, so one that has been made can seem unstable, most of all where that element is among its competing phases.", "In our tests r²SCAN made most magnetic metals' net moments too large, a few by over half. A weak moment can be several times too large, and even a large one may not be real."], "caution": "Some of these results are doubtful; see the notes after them.", "structure": {"cell": {"a": 9.81, "b": 2.777, "c": 6.796, "beta": 109.45}, "sites": [["Fe", "4i", 0.0255, 0, 0.2735], ["Pt", "4i", 0.3362, 0, 0.3956], ["Pt", "4i", 0.3564, 0, 0.9551]], "relaxed_in": "r²SCAN", "starting_structure": "a calculated one from the Alexandria database"}, "values": {"magnetic_order": "ferromagnetic", "kind_of_order_is_decided_in_this_method": true, "net_moment_μB_per_formula_unit": 4.03, "magnetisation_T": 1.08, "site_moments_μB": {"Fe": 3.41, "Pt1": 0.37, "Pt2": 0.37}, "spin_polarisation_at_fermi_level_percent": -41, "with_spin_orbit": {"sizes_of_spin_moments_μB": {"Fe": 3.39, "Pt": 0.36}, "net_spin_moment_μB_per_formula_unit": 4.0}, "without_it_on_the_same_k_points": {"sizes_of_spin_moments_μB": {"Fe": 3.41, "Pt": 0.38}, "net_spin_moment_μB_per_formula_unit": 4.05}, "list_of_orders": [{"order": "parallel spins", "energy_meV_per_magnetic_atom": 0}, {"order": "spins opposed in none of the Fe–Fe pairs at 2.78 Å, none at 3.28 Å, none at 3.58 Å and half at 4.66 Å", "energy_meV_per_magnetic_atom": 40}, {"order": "spins opposed in none of the Fe–Fe pairs at 2.78 Å, all at 3.28 Å, none at 3.58 Å and all at 4.66 Å", "energy_meV_per_magnetic_atom": 56}, {"order": "spins opposed in none of the Fe–Fe pairs at 2.78 Å, none at 3.28 Å, none at 3.58 Å and all at 4.66 Å", "energy_meV_per_magnetic_atom": 70}, {"order": "spins opposed in all of the Fe–Fe pairs at 2.78 Å, none at 3.28 Å, none at 3.58 Å and half at 4.66 Å", "energy_meV_per_magnetic_atom": 107}]}, "ground_state": {"method": "r²SCAN", "program": "dft", "energy_above_hull_meV_per_atom": 43}, "notes_on_the_results": {"notes": ["By their coarse meshes of k-points, the list's energies can be several meV off.", "The polarisation is averaged over about 0.1 eV, and is negative since it favours the minority spin.", "Another structure of this formula, one from Alexandria in space group I4/mmm, lies 40 meV per atom below the crystal.", "This is the lowest state found from 16 collinear starts. The list's distances and energies, per Fe, are from rougher runs with fewer k-points, on the structure relaxed from parallel spins. With the two compared states relaxed and with the full k-points, the best other state (spins opposed in none of the pairs at 2.78 Å, all at 3.28 Å, none at 3.58 Å and all at 4.66 Å) lies 39 meV per Fe higher. The list leaves out further states, from +71 up.", "The best other state, which lay at +56 meV per Fe in the rougher runs, has relaxed into a structure that differs from the ground state's by a strain of up to 3.3% and shifts of up to 0.07 Å. A start with parallel spins that is relaxed from there reaches no clearly lower form."]}}